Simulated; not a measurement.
{"formula": "DyNiGa", "space_group": "Pnma", "property": "orbital make-up of the electronic states", "method": {"name": "r²SCAN, with Löwdin's projections of the states", "program": "our DFT code", "known_error": "In our tests on 61 crystals, our DFT code and VASP agreed within 0.05 eV on a centre and 1 point on a share nine times in ten, but another choice of orbitals often changes a share by 10 to 60% of itself, and typically moves a centre by 0.1 eV, or by 0.3 for an early metal's d and 0.7 for a metal's p."}, "notes": ["Our DFT code projects the states on free atoms' orbitals, made orthogonal by Löwdin's method, and our own script averages over energy, so counts and shares are approximate.", "A shell's centre is the mean energy of the middle 80% of its filled states, over all its element's atoms, and its marks are the means around their 10% and 90% points. Its count includes its share of the bonds, so a formally empty shell has one too.", "Energies are from the Fermi level, and states are counted down to −12 eV, or −17 for Dy 5d, Ga 4s and Ga 4p. A shell may have gaps between its marks, so its centre is a mean and needn't be a level. Weight in a distant band can pull a mark far out, and the centre too.", "Densities of states are of both spins, and are converged to about 5%, except beside narrow peaks and in dips. Those at the Fermi level are averaged over about 0.1 eV, so beside a steep edge they take in its tail.", "The rest of the states lies in shells that aren't named, such as most elements' outer s, or in no orbital, as between the atoms. Most metals' empty p shells aren't projected on, so their neighbours' counts and shares take in part of that weight.", "The d shell of Dy is wide enough to take in part of the neighbours' states, so its weight in the filled states and at the Fermi level can be too high.", "The remaining notes are on the crystal's structure and ground state.", "Dy is calculated as trivalent, with its 4f electrons held in the core, so their moment and levels are left out. Its PAW file is pslibrary's, regenerated with an added f projector that was set by agreement with VASP."], "caution": "The crystal's structure or ground state is in some doubt; see the notes after the results.", "values": {"filled_shells": {"Dy 5d": {"electrons_per_atom": 2.2, "centre_eV": -2.46, "lower_mark_eV": -6.3, "upper_mark_eV": -0.4}, "Ni 3d": {"electrons_per_atom": 8.8, "centre_eV": -1.88, "lower_mark_eV": -2.7, "upper_mark_eV": -1.1}, "Ga 4s": {"electrons_per_atom": 1.2, "centre_eV": -6.7, "lower_mark_eV": -8.2, "upper_mark_eV": -3.0}, "Ga 4p": {"electrons_per_atom": 2.4, "centre_eV": -2.45, "lower_mark_eV": -5.0, "upper_mark_eV": -0.4}}, "states_at_the_fermi_level_per_eV_per_atom": 0.57, "mean_states_per_eV_per_atom_in_ranges_from_the_fermi_level": {"−1.5 to 0 eV": 0.75, "−0.3 to 0 eV": 0.53, "0 to 0.3 eV": 0.65, "0 to 1.5 eV": 0.59}, "shares_at_the_fermi_level_percent": {"Dy 5d": 33, "Ga 4p": 33, "Ni 3d": 23, "Ga 4s": 2, "the rest": 9}, "states_at_the_fermi_level_per_eV_per_atom_of_its_element": {"Dy 5d": 0.57, "Ni 3d": 0.4, "Ga 4s": 0.034, "Ga 4p": 0.56}}, "structure": {"cell": {"a": 6.834, "b": 4.275, "c": 7.219}, "sites": [["Dy", "4c", 0.0193, 0.25, 0.1963], ["Ni", "4c", 0.2938, 0.25, 0.9075], ["Ga", "4c", 0.1771, 0.25, 0.5798]], "relaxed_in": "r²SCAN", "starting_structure": "a calculated one from the Materials Project"}, "ground_state": {"method": "r²SCAN", "program": "our DFT code", "energy_above_hull_meV_per_atom": 0, "magnetic_order_without_4f_moments": "none"}, "notes_on_the_results": {"notes": ["Within 1.5 eV of the Fermi level the density of states, per eV and atom and averaged over about 0.1 eV, is highest (1.91) at the lower end of that range. Within 1.5 eV of the Fermi level it is lowest (0.36) at +0.80 eV.", "The remaining notes are on the crystal's structure and ground state.", "Learned potentials relaxed some other structures of this formula and put them higher, and DFT didn't calculate them, so one may still be lower."]}, "run_times": {"this_property": ["Our DFT code, r²SCAN single point with density of states (12 atoms, 200 k-points, 1,350-point k-mesh for the density of states): 29 s on 16 vCPUs (AMD EPYC)."]}}